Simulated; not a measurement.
{"material": "amorphous SiO₂/largely crystalline HfO₂ with an oxide layer of 75% Mo and 25% Tc", "family": "dipole layers between amorphous silica and largely crystalline hafnia", "design": {"dopant": "Tc", "codopant": "Mo", "share": 75}, "added_cations_1e14_per_cm2": {"Mo": 5.44, "Tc": 1.81}, "method": "Learned potentials made this structure. NEP89 quenched the two films, and PET-MAD relaxed them, and then, with every mass set to 25 u, melted the middle of the stack at 5000 K, held it at 3200 K for 4.5 ps, cooled it to 1400 K in 9 ps and then to 100 K, and relaxed it. r²SCAN at 500 eV (PAW, Γ point, dipole correction) then relaxed it for up to 12 steps, towards 0.12 eV/Å. Atoms tagged 0 stayed where the potentials put them, and those tagged 2 moved as one body. The undoped stacks' and crystalline oxides' values were calculated beforehand in the DFT code, with the same PAW files. A threshold shift is the vacuum step of a blank, which is the same stack with a layer of HfO₂, less this stack's. In trials with Tc alone, no chain of bonds joined the silica to the hafnia in 8 of 11 cells. The shift of such a cell is that of two separate faces with the oxide between them, and not of a bonded gate stack.", "check_against_measurements": "This method missed its check: for six elements, differences between mean shifts were 0.32 V off, where 0.25 was allowed and predicting no change gives 0.44. That supports a large change's direction, and not its size. The other quantities are unchecked. No measured shift was compared for Mo. No measured shift was compared for Tc.", "limits": "There is no silicon channel, gate metal or fixed charge, and the layer was put at the interface by hand. The potentials have no explicit long-range electrostatics. PET-MAD's energies favour large dipoles more than r²SCAN's do, so it probably exaggerates differences between layers. The slab's free faces can set its gap. The melt's height is fixed by an assumed volume for each oxide, which the added thickness mostly repeats.", "note": "This is one small glass. Its step scatters from glass to glass by 0.6 to 1.2 V, depending on the layer, so only the mean of many is a prediction. A state's shares are as the DFT code divides it among the atoms, and another division would give other shares.", "zero_of_the_shifts": "The blank only adds HfO₂ to HfO₂, which should shift nothing, yet its vacuum step lies 0.26 ± 0.05 V from that of the stack with no layer, for an unknown cause. So the zero of these shifts is unsure by about that much, and those from the blank were mostly more negative than the measured ones.", "r2SCAN": {"vacuum_step_hafnia_less_silica_eV": -1.81, "slab_gap_eV": 1.26, "highest_filled_state_shares": {"O": 0.96, "Si": 0.0, "Hf": 0.01, "Tc": 0.0, "Mo": 0.02}, "lowest_empty_state_shares": {"O": 0.46, "Si": 0.0, "Hf": 0.03, "Tc": 0.5, "Mo": 0.0}, "threshold_shift_V": -0.019, "largest_force_left_eV_per_angstrom": 1.398, "dopants": {"Mo": {"effective_coordination_number": 3.88, "oxygen_bond_angstrom": 1.794, "share_of_its_oxygens_on_Si": 0.09, "share_of_its_oxygens_on_Hf": 0.52}, "Tc": {"effective_coordination_number": 4.58, "oxygen_bond_angstrom": 1.777, "share_of_its_oxygens_on_Si": 0.0, "share_of_its_oxygens_on_Hf": 0.6}}, "Si_O_Si_bridges": 47, "oxygens_on_one_Si": 2, "O_O_bonds": 0}, "structure_from_the_learned_potentials": {"cell_angstrom": [10.5, 10.5, 31.0], "elements": "O O Si O O Si O O O O Si Si O Si O O Si Si Si O Si O O O Si Si O O O O Si Si O O O O Si O O O O O Si O Si Si O Si O O O O Si O O O O O O O O Si O Si Si Si O O Si O O O O O Hf O O O O O O Hf Hf Hf Hf O Hf Hf O O O O O O O Hf O Hf O O O O O O Hf O Hf Hf O O Hf O Hf O O O O O Hf Hf Hf O O Hf O O O Hf O O O Hf Hf O O Hf O O O O Hf Hf O O O Tc Mo O O O O O O O O O O O Mo O Tc O O O O O O O O Mo Mo O Mo O O O Mo", "tags": "100111001101111001110010100101000110100000010100001100010110011111110101211221212111122111112222212112211222112221221111111122221112212212112222111111111111111111111111111111111", "positions_angstrom": [[10.127, 5.38, 10.184], [4.109, 6.675, 7.336], [1.584, 4.051, 7.859], [9.223, 9.576, 12.032], [7.512, 5.917, 10.684], [0.831, 4.37, 10.633], [2.352, 7.379, 5.582], [8.678, 5.124, 7.476], [3.689, 2.189, 10.007], [8.574, 3.294, 9.498], [1.629, 8.667, 6.303], [8.956, 5.64, 11.307], [0.758, 8.667, 13.192], [1.86, 8.776, 9.535], [6.701, 10.149, 12.067], [1.655, 8.47, 7.929], [7.398, 9.168, 8.392], [3.951, 7.531, 11.497], [8.078, 10.384, 11.276], [3.626, 3.795, 12.281], [3.836, 0.393, 6.161], [2.869, 3.189, 7.391], [3.28, 6.592, 12.654], [0.127, 3.354, 7.695], [2.768, 5.066, 12.816], [7.943, 5.652, 6.112], [7.91, 9.407, 5.292], [0.54, 8.52, 10.469], [6.96, 10.434, 7.472], [2.989, 7.815, 10.209], [5.672, 6.67, 7.756], [6.789, 10.482, 5.851], [5.194, 10.15, 5.611], [2.343, 10.342, 9.656], [4.374, 8.995, 12.12], [5.534, 3.272, 6.517], [10.282, 8.374, 11.915], [0.074, 8.82, 5.815], [6.182, 8.06, 8.451], [6.534, 6.389, 6.424], [7.602, 4.289, 5.24], [2.514, 9.981, 5.909], [3.943, 3.288, 6.161], [4.957, 10.418, 10.042], [9.007, 8.393, 6.018], [5.167, 10.361, 11.658], [3.984, 0.674, 7.766], [2.973, 6.073, 6.33], [8.116, 2.613, 7.142], [3.692, 1.853, 5.407], [0.229, 2.868, 10.88], [1.886, 4.341, 9.434], [9.042, 3.619, 7.99], [3.614, 4.779, 5.507], [7.008, 1.477, 5.207], [5.098, 6.535, 10.949], [8.846, 6.849, 5.465], [1.378, 4.977, 12.012], [8.784, 4.142, 12.002], [8.65, 8.45, 7.616], [5.913, 5.393, 8.724], [3.704, 0.69, 9.341], [8.457, 1.463, 11.345], [9.099, 2.883, 10.978], [4.476, 2.801, 11.318], [6.033, 5.363, 10.344], [9.501, 6.948, 12.102], [5.682, 3.828, 10.834], [7.038, 2.917, 5.976], [7.904, 9.759, 9.792], [1.665, 5.462, 7.081], [4.812, 1.408, 12.149], [0.419, 5.907, 25.787], [5.818, 7.518, 20.704], [2.459, 0.633, 21.696], [8.06, 7.649, 23.778], [5.339, 0.653, 23.973], [3.904, 9.488, 22.136], [8.104, 2.397, 25.733], [6.64, 9.455, 21.828], [0.414, 2.408, 25.792], [5.095, 9.431, 20.39], [10.218, 6.01, 20.261], [7.857, 4.064, 21.643], [9.371, 0.376, 17.612], [0.412, 9.41, 25.793], [6.812, 4.148, 25.36], [7.58, 7.631, 21.761], [9.143, 9.475, 22.134], [4.312, 0.411, 17.143], [7.384, 0.323, 17.229], [4.002, 6.069, 22.044], [8.06, 4.146, 23.775], [8.104, 9.394, 25.739], [5.339, 4.153, 23.97], [1.562, 7.659, 25.364], [0.089, 0.655, 23.976], [10.221, 9.312, 20.38], [2.81, 7.664, 23.777], [3.896, 2.267, 22.09], [2.777, 2.742, 16.619], [8.06, 0.645, 23.78], [5.339, 7.656, 23.972], [6.656, 2.404, 21.898], [9.154, 4.052, 17.747], [0.087, 7.658, 23.977], [4.224, 2.404, 24.259], [6.81, 7.649, 25.363], [8.94, 0.665, 19.987], [8.134, 4.7, 16.108], [1.56, 0.658, 25.367], [8.109, 5.893, 25.733], [9.475, 2.402, 24.262], [3.641, 0.568, 19.955], [5.663, 2.401, 25.787], [2.855, 9.41, 25.738], [0.445, 7.658, 15.806], [6.198, 0.678, 20.121], [2.359, 4.136, 21.711], [5.141, 2.388, 20.483], [10.46, 2.347, 20.346], [7.347, 2.903, 17.814], [1.531, 6.082, 22.014], [7.747, 0.651, 21.61], [2.81, 4.156, 23.774], [2.86, 5.908, 25.728], [2.857, 2.411, 25.736], [9.477, 5.902, 24.261], [5.173, 8.883, 18.45], [2.705, 8.036, 17.651], [0.901, 0.484, 20.397], [9.473, 9.405, 24.265], [6.808, 0.648, 25.364], [7.139, 7.219, 16.734], [5.666, 5.902, 25.784], [4.227, 5.905, 24.256], [6.646, 5.739, 21.888], [0.089, 4.153, 23.976], [0.819, 4.29, 20.418], [10.06, 2.233, 18.185], [1.564, 4.156, 25.362], [4.222, 9.405, 24.263], [5.662, 9.401, 25.791], [2.81, 0.662, 23.781], [5.88, 2.168, 15.64], [5.185, 5.672, 20.519], [1.662, 3.47, 15.414], [4.825, 2.44, 18.418], [2.147, 2.515, 19.303], [2.426, 9.535, 15.467], [1.162, 2.25, 14.373], [9.961, 9.293, 18.422], [1.41, 9.226, 22.052], [2.459, 4.81, 14.403], [3.355, 7.924, 20.287], [1.382, 2.379, 21.959], [4.747, 8.006, 15.765], [8.895, 3.902, 19.923], [6.162, 1.715, 17.226], [9.859, 5.735, 18.369], [6.806, 5.872, 15.775], [5.344, 5.144, 16.226], [3.887, 4.218, 20.426], [1.645, 0.443, 17.686], [4.966, 6.104, 18.947], [9.22, 2.38, 22.065], [10.134, 10.348, 15.753], [9.173, 5.766, 22.082], [0.916, 7.636, 20.26], [2.922, 1.472, 18.124], [0.792, 9.105, 15.048], [6.789, 6.26, 14.122], [2.369, 7.705, 21.683], [8.822, 7.635, 20.263], [6.267, 4.167, 20.176], [0.257, 4.038, 16.28], [4.024, 8.895, 17.02]]}, "structure_after_r2SCAN": {"cell_angstrom": [10.5, 10.5, 31.0], "elements": "O O Si O O Si O O O O Si Si O Si O O Si Si Si O Si O O O Si Si O O O O Si Si O O O O Si O O O O O Si O Si Si O Si O O O O Si O O O O O O O O Si O Si Si Si O O Si O O O O O Hf O O O O O O Hf Hf Hf Hf O Hf Hf O O O O O O O Hf O Hf O O O O O O Hf O Hf Hf O O Hf O Hf O O O O O Hf Hf Hf O O Hf O O O Hf O O O Hf Hf O O Hf O O O O Hf Hf O O O Tc Mo O O O O O O O O O O O Mo O Tc O O O O O O O O Mo Mo O Mo O O O Mo", "tags": "100111001101111001110010100101000110100000010100001100010110011111110101211221212111122111112222212112211222112221221111111122221112212212112222111111111111111111111111111111111", "positions_angstrom": [[10.125, 5.337, 10.193], [4.109, 6.675, 7.336], [1.584, 4.051, 7.859], [9.255, 9.537, 12.03], [7.51, 5.872, 10.685], [0.838, 4.336, 10.626], [2.352, 7.379, 5.582], [8.678, 5.124, 7.476], [3.708, 2.147, 9.991], [8.576, 3.266, 9.492], [1.629, 8.667, 6.303], [8.945, 5.585, 11.316], [0.91, 8.542, 12.946], [1.854, 8.75, 9.524], [6.716, 10.097, 12.07], [1.655, 8.47, 7.929], [7.398, 9.168, 8.392], [3.937, 7.478, 11.517], [8.095, 10.345, 11.283], [3.681, 3.775, 12.215], [3.836, 0.393, 6.161], [2.869, 3.189, 7.391], [3.289, 6.528, 12.7], [0.127, 3.354, 7.695], [2.794, 4.99, 12.802], [7.943, 5.652, 6.112], [7.91, 9.407, 5.292], [0.464, 8.491, 10.332], [6.96, 10.434, 7.472], [2.934, 7.772, 10.263], [5.672, 6.67, 7.756], [6.789, 10.482, 5.851], [5.194, 10.15, 5.611], [2.361, 10.301, 9.673], [4.39, 8.943, 12.123], [5.534, 3.272, 6.517], [10.275, 8.319, 11.791], [0.074, 8.82, 5.815], [6.182, 8.06, 8.451], [6.534, 6.389, 6.424], [7.602, 4.289, 5.24], [2.514, 9.981, 5.909], [3.943, 3.288, 6.161], [4.971, 10.368, 10.036], [9.007, 8.393, 6.018], [5.183, 10.312, 11.652], [3.984, 0.674, 7.766], [2.973, 6.073, 6.33], [8.116, 2.613, 7.142], [3.692, 1.853, 5.407], [0.246, 2.826, 10.853], [1.896, 4.337, 9.432], [9.042, 3.619, 7.99], [3.614, 4.779, 5.507], [7.008, 1.477, 5.207], [5.075, 6.479, 10.954], [8.846, 6.849, 5.465], [1.395, 4.918, 12.015], [8.809, 4.081, 11.996], [8.65, 8.45, 7.616], [5.913, 5.393, 8.724], [3.718, 0.647, 9.34], [8.473, 1.42, 11.336], [9.116, 2.837, 10.959], [4.518, 2.756, 11.277], [6.034, 5.326, 10.338], [9.501, 6.918, 12.064], [5.727, 3.773, 10.794], [7.038, 2.917, 5.976], [7.914, 9.734, 9.797], [1.665, 5.462, 7.081], [4.84, 1.37, 12.129], [0.813, 5.017, 25.262], [6.327, 6.622, 20.014], [2.865, -0.266, 21.173], [8.453, 6.759, 23.253], [5.733, -0.237, 23.448], [4.292, 8.526, 21.604], [8.498, 1.507, 25.207], [7.023, 8.555, 21.296], [0.808, 1.518, 25.267], [5.482, 8.57, 19.817], [10.674, 5.127, 19.748], [8.251, 3.198, 21.14], [9.453, -0.27, 17.292], [0.806, 8.52, 25.268], [7.205, 3.258, 24.834], [8.03, 6.774, 21.219], [9.533, 8.578, 21.571], [4.78, -0.274, 16.55], [7.591, -0.799, 16.522], [4.486, 5.344, 21.484], [8.453, 3.256, 23.249], [8.498, 8.504, 25.213], [5.732, 3.263, 23.444], [1.955, 6.769, 24.839], [0.483, -0.235, 23.451], [10.635, 8.426, 19.796], [3.203, 6.774, 23.252], [4.27, 1.414, 21.582], [2.953, 1.963, 16.119], [8.453, -0.245, 23.255], [5.732, 6.766, 23.446], [7.023, 1.547, 21.366], [9.501, 3.145, 17.31], [0.481, 6.768, 23.452], [4.617, 1.514, 23.734], [7.204, 6.759, 24.837], [9.305, -0.136, 19.49], [8.206, 3.899, 15.94], [1.953, -0.232, 24.842], [8.502, 5.003, 25.208], [9.868, 1.512, 23.736], [4.156, -0.259, 19.555], [6.056, 1.511, 25.262], [3.249, 8.52, 25.212], [0.67, 7.232, 15.435], [6.645, -0.202, 19.586], [2.755, 3.167, 21.199], [5.53, 1.493, 19.952], [10.86, 1.456, 19.875], [7.979, 1.547, 17.391], [2.014, 5.192, 21.427], [8.117, -0.224, 21.107], [3.204, 3.266, 23.248], [3.254, 5.018, 25.203], [3.251, 1.521, 25.21], [9.87, 5.012, 23.735], [5.37, 8.152, 17.877], [3.288, 6.836, 16.697], [1.306, -0.394, 19.881], [9.866, 8.515, 23.739], [7.202, -0.242, 24.839], [7.439, 6.491, 16.549], [6.06, 5.012, 25.258], [4.621, 5.015, 23.73], [7.049, 4.894, 21.411], [0.482, 3.263, 23.45], [1.213, 3.369, 19.939], [10.59, 1.421, 17.773], [1.958, 3.266, 24.837], [4.616, 8.515, 23.737], [6.055, 8.511, 25.265], [3.204, -0.228, 23.255], [6.462, 1.351, 15.057], [5.634, 4.835, 20.005], [1.904, 2.866, 14.918], [5.288, 1.624, 17.89], [2.725, 1.692, 18.922], [2.848, 8.957, 15.109], [1.746, 1.928, 13.509], [10.27, 8.616, 17.874], [1.823, 8.333, 21.534], [2.503, 4.54, 14.365], [3.764, 7.069, 19.7], [1.754, 1.455, 21.498], [5.363, 7.555, 15.092], [9.274, 3.048, 19.434], [6.54, 0.674, 16.585], [10.365, 4.79, 17.858], [7.102, 5.239, 15.473], [5.524, 4.654, 15.658], [4.358, 3.386, 20.019], [2.4, -0.53, 17.41], [5.289, 5.17, 18.417], [9.585, 1.504, 21.566], [10.553, 9.983, 15.51], [9.589, 4.898, 21.562], [1.346, 6.779, 19.709], [3.408, 0.785, 17.578], [1.119, 8.702, 14.79], [7.366, 5.699, 13.864], [2.824, 6.845, 21.137], [9.258, 6.738, 19.705], [6.711, 3.363, 19.605], [0.306, 3.019, 15.61], [4.344, 8.099, 16.326]]}, "run_times": ["melt and quench of 2 cells with the learned potential PET-MAD, 64 runs (177 atoms): 2,484 to 8,202 s each on 4 vCPUs (AMD EPYC, Intel Xeon).", "r²SCAN relaxation, 128 runs (177 atoms): 149 to 1,150 s each on 16 vCPUs (AMD EPYC, Intel Xeon).", "HSE06 single point, 4 runs (177 atoms): 838 to 1,922 s each on 16 vCPUs (AMD EPYC, Intel Xeon)."]}